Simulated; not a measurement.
{"material": "amorphous As₁₃Te₅₆S₃₁", "nominal_atomic_percent": {"As": 13.0, "S": 31.0, "Te": 56.0}, "how_its_cells_were_made": "A learned potential (a NEP) cooled 6 melts of about 100 atoms (starting temperature 1200 K) at 0.7 K/ps, under 0.3 GPa, and another, PET-MAD, annealed them. VASP, in r²SCAN+rVV10 without spin, then relaxed each glass's atoms and volume at 0 K. The melts were cooled under a load, which was chosen to bring six trial glasses near their measured densities. So fast a quench leaves more disorder than a real glass has, and the composition may really crystallise or unmix.", "cell": "Number 2 of 6. One cell's values scatter about the glass's.", "atoms_in_the_cell": {"As": 14, "S": 31, "Te": 56}, "structure": {"method": "A learned potential's quench, last relaxed in r²SCAN+rVV10 by our DFT code.", "cubic_cell_side_angstrom": 14.799, "positions_angstrom": {"As": [[0.91, 8.48, 11.61], [1.78, 11.5, 10.06], [13.13, 4.33, 6.95], [1.57, 11.13, 13.6], [3.06, 12.26, 2.02], [10.39, 13.05, 7.39], [10.95, 2.73, 9.26], [9.09, 0.06, 10.89], [9.29, 9.35, 11.73], [11.83, 11.12, 9.89], [12.38, 7.83, 11.32], [0.57, 6.86, 8.77], [13.68, 13.88, 8.93], [7.04, 2.71, 11.87]], "S": [[7.24, 0.63, 9.64], [8.18, 6.43, 5.71], [9.27, 2.1, 11.88], [9.77, 11.99, 9.28], [9.06, 3.48, 8.35], [12.68, 12.52, 7.35], [1.84, 7.51, 7.05], [2.57, 8.19, 0.48], [12.89, 12.89, 10.79], [2.16, 7.04, 10.37], [6.35, 10.07, 0.02], [0.11, 9.92, 10.01], [2.73, 9.62, 12.31], [12.07, 5.66, 8.42], [0.97, 12.96, 8.57], [1.46, 1.4, 11.32], [3.47, 11.79, 14.61], [10.2, 7.46, 10.82], [2.69, 14.54, 1.82], [9.7, 8.92, 13.96], [3.99, 5.75, 13.5], [7.87, 0.6, 3.82], [7.32, 4.91, 11.61], [12.26, 2.27, 7.43], [5.3, 12.69, 2.32], [6.75, 2.75, 14.13], [1.32, 12.71, 11.94], [2.0, 7.75, 2.38], [11.24, 10.62, 12.03], [10.75, 0.44, 9.36], [4.33, 7.08, 0.15]], "Te": [[9.66, 0.69, 0.99], [12.54, 7.21, 13.91], [7.11, 0.38, 14.52], [0.64, 4.11, 8.45], [2.02, 0.13, 14.35], [2.26, 4.02, 6.19], [6.05, 3.97, 2.77], [2.72, 3.5, 11.15], [3.84, 11.67, 6.33], [3.31, 4.08, 2.34], [10.44, 3.83, 3.88], [12.22, 12.14, 0.02], [6.35, 8.25, 10.99], [13.48, 9.63, 1.64], [3.36, 9.27, 3.76], [7.27, 11.84, 13.52], [5.06, 7.59, 5.15], [4.33, 8.06, 7.79], [9.38, 11.43, 1.52], [9.1, 7.65, 7.52], [5.59, 5.5, 9.9], [8.67, 2.07, 6.34], [11.79, 1.42, 3.45], [9.81, 10.96, 5.58], [11.37, 14.71, 13.77], [4.67, 2.89, 8.9], [12.81, 9.09, 6.58], [14.6, 5.32, 13.63], [6.59, 10.61, 2.6], [13.88, 1.88, 11.39], [13.7, 11.45, 3.69], [14.71, 4.25, 2.8], [5.76, 1.22, 3.11], [4.37, 1.14, 5.65], [12.08, 7.11, 4.8], [13.63, 13.76, 1.73], [10.2, 12.94, 3.6], [2.49, 13.71, 5.05], [11.52, 4.92, 1.55], [6.95, 11.4, 5.58], [14.33, 2.02, 4.38], [10.8, 8.67, 2.85], [7.0, 9.31, 8.51], [7.25, 14.09, 7.61], [5.16, 12.59, 11.84], [13.1, 5.32, 10.73], [0.43, 9.8, 5.52], [4.39, 0.27, 12.84], [13.33, 2.79, 13.94], [3.03, 3.55, 14.4], [9.33, 4.92, 14.63], [8.07, 7.34, 0.04], [8.19, 7.37, 3.38], [0.73, 5.98, 4.93], [5.01, 12.58, 8.71], [6.21, 3.36, 6.41]]}}, "density": {"method": "The volume that VASP's r²SCAN+rVV10 gave after the learned potential's quench.", "known_error": "It was about 4% under the measured density in 32 chalcogenide glasses and films.", "g_per_cm3": 4.71}, "thermal_conductivity": {"method": "Calculated by the harmonic theory of Allen and Feldman, in r²SCAN+rVV10 without spin, by our plane-wave PAW DFT code. That relaxed the cell's atoms again at its volume, to 0.003 eV/Å, and found its force constants by perturbation theory, at 300 eV and Γ. They were interpolated to 4×4×4 wavevectors. The long-ranged forces of the Born charges are left out in this cell, where the filled and empty levels at that k-point, which may be a defect's, lie within 0.5 eV, and the levels there are smeared by 0.05 eV. A mode's diffusivity sums its couplings to the others by the heat flux, and we gave that sum's delta function a Gaussian's standard deviation of 0.34 meV, which is four spacings of the lower half of the modes. The modes have Bose–Einstein statistics, and the structure is frozen at every temperature. Anharmonicity, the long free paths of sound waves, any electrons' heat and a film's interfaces are left out.", "known_error": "It usually reads low, and it failed its check on changes. For about 35 chalcogenide glasses and films at room temperature, it gave a median of about 0.75 of the measured value, and 0.6 to 1.15 for eight in ten. Most bulk selenides read about 0.7, as did Ge₂Sb₂Te₅, the best-measured film, while one laboratory's films and two Te-rich glasses mostly read high. It followed the changes among bulk Ge–Ga–Se glasses, but among like tellurides it did worse than assuming none. Other temperatures are unchecked, and many such glasses soften or crystallise below 600 K.", "cautions": ["Some of these results are doubtful; see the notes after them."], "at_300_k_w_per_m_k": 0.137, "along_x_y_and_z_at_300_k_w_per_m_k": [0.132, 0.128, 0.15], "by_temperature_w_per_m_k": {"100 K": 0.128, "150 K": 0.133, "200 K": 0.135, "250 K": 0.136, "300 K": 0.137, "400 K": 0.137, "500 K": 0.138, "600 K": 0.138}, "notes_on_the_results": {"cautions": ["In this cell, some interpolated modes away from Γ are imaginary, and are left out."]}}, "run_times": ["r²SCAN+rVV10 relaxation, perturbation theory and Allen–Feldman sums in our DFT code (101 atoms): 1,008 s on 16 vCPUs (AMD EPYC)."]}